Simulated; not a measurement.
{"formula": "Sr3NbO6", "space_group": "P2_1/c", "property": "shifts of the vibrations at Γ with pressure", "method": {"name": "harmonic modes at Γ, from force constants by displacements in r²SCAN, in cells with 2% less and more volume, with the shape and atoms relaxed, in the same magnetic order", "program": "The DFT code, with our own scripts for the modes and their slopes", "known_error": "In our only test on a metal, Sb, the slope was nearly twice the measured one, while in 14 insulators without moments, half of 62 measured slopes, all under 10 cm⁻¹ per GPa, were met within 0.4."}, "notes": ["A Grüneisen parameter is −d ln ν/d ln V, and a slope is that times the frequency over the bulk modulus, both at zero pressure and 0 K.", "A line whose frequency is imaginary or zero is given no shift.", "In our tests, two codes' Grüneisen parameters differed by up to 0.15 for lines above 170 cm⁻¹, and mostly by up to 0.4 for those from 90 to 150, and none under 90 was compared. For a line near 90 cm⁻¹ that pressure softens fast, they were −5.9 and −4.4.", "The cell's angles change too, so the axes' changes needn't add up to the volume's.", "A negative frequency is an imaginary one.", "The k-points can move a metal's low modes far: in our tests a denser mesh raised one by half in one metal, and made a large imaginary one real in another.", "The remaining notes are on the crystal's structure and ground state.", "r²SCAN can give a metal moments that are too large, or that the real one lacks, and can choose the wrong order."], "caution": "Some of these results are doubtful; see the notes after them.", "values": {"highest_mode_slope_cm-1_per_GPa": null, "highest_mode_gruneisen_parameter": null, "least_gruneisen_parameter_of_modes_from_50_cm-1": null, "modes": [{"frequency_cm-1": -229, "symmetry": "Au", "allowed_in": "infrared", "gruneisen_parameter": null, "slope_cm-1_per_GPa": null, "kinetic_energy_and_motion": "Nb 57%, O 38%; bends NbO₆ groups"}, {"frequency_cm-1": -217, "symmetry": "Bu", "allowed_in": "infrared", "gruneisen_parameter": null, "slope_cm-1_per_GPa": null, "kinetic_energy_and_motion": "Nb 63%, O 32%; bends NbO₆ groups"}, {"frequency_cm-1": -166, "symmetry": "Bu", "allowed_in": "infrared", "gruneisen_parameter": null, "slope_cm-1_per_GPa": null, "kinetic_energy_and_motion": "Nb 54%, O 39%; bends NbO₆ groups"}, {"frequency_cm-1": -162, "symmetry": "Au", "allowed_in": "infrared", "gruneisen_parameter": null, "slope_cm-1_per_GPa": null, "kinetic_energy_and_motion": "Nb 65%, O 31%; bends NbO₆ groups"}, {"frequency_cm-1": 78, "symmetry": "Au", "allowed_in": "infrared", "gruneisen_parameter": null, "slope_cm-1_per_GPa": null, "kinetic_energy_and_motion": "Sr 54%, O 27%, Nb 19%"}, {"frequency_cm-1": 79, "symmetry": "Bu", "allowed_in": "infrared", "gruneisen_parameter": null, "slope_cm-1_per_GPa": null, "kinetic_energy_and_motion": "Sr 52%, O 39%"}, {"frequency_cm-1": 84, "symmetry": "Ag", "allowed_in": "Raman", "gruneisen_parameter": null, "slope_cm-1_per_GPa": null, "kinetic_energy_and_motion": "Sr 76%, O 24%"}, {"frequency_cm-1": 86, "symmetry": "Au", "allowed_in": "infrared", "gruneisen_parameter": null, "slope_cm-1_per_GPa": null, "kinetic_energy_and_motion": "Sr 86%"}, {"frequency_cm-1": 95, "symmetry": "Bg", "allowed_in": "Raman", "gruneisen_parameter": null, "slope_cm-1_per_GPa": null, "kinetic_energy_and_motion": "Sr 79%, O 21%"}, {"frequency_cm-1": 104, "symmetry": "Bu", "allowed_in": "infrared", "gruneisen_parameter": null, "slope_cm-1_per_GPa": null, "kinetic_energy_and_motion": "Sr 53%, O 24%, Nb 22%"}, {"frequency_cm-1": 107, "symmetry": "Au", "allowed_in": "infrared", "gruneisen_parameter": null, "slope_cm-1_per_GPa": null, "kinetic_energy_and_motion": "Sr 71%, O 18%"}, {"frequency_cm-1": 113, "symmetry": "Ag", "allowed_in": "Raman", "gruneisen_parameter": null, "slope_cm-1_per_GPa": null, "kinetic_energy_and_motion": "Sr 72%, O 28%"}, {"frequency_cm-1": 116, "symmetry": "Bu", "allowed_in": "infrared", "gruneisen_parameter": null, "slope_cm-1_per_GPa": null, "kinetic_energy_and_motion": "Sr 78%"}, {"frequency_cm-1": 124, "symmetry": "Bg", "allowed_in": "Raman", "gruneisen_parameter": null, "slope_cm-1_per_GPa": null, "kinetic_energy_and_motion": "Sr 94%"}, {"frequency_cm-1": 125, "symmetry": "Au", "allowed_in": "infrared", "gruneisen_parameter": null, "slope_cm-1_per_GPa": null, "kinetic_energy_and_motion": "Sr 85%"}, {"frequency_cm-1": 129, "symmetry": "Ag", "allowed_in": "Raman", "gruneisen_parameter": null, "slope_cm-1_per_GPa": null, "kinetic_energy_and_motion": "Sr 89%"}, {"frequency_cm-1": 144, "symmetry": "Bg", "allowed_in": "Raman", "gruneisen_parameter": null, "slope_cm-1_per_GPa": null, "kinetic_energy_and_motion": "Sr 83%, O 17%"}, {"frequency_cm-1": 153, "symmetry": "Au", "allowed_in": "infrared", "gruneisen_parameter": null, "slope_cm-1_per_GPa": null, "kinetic_energy_and_motion": "Sr 49%, O 36%, Nb 15%"}, {"frequency_cm-1": 154, "symmetry": "Bu", "allowed_in": "infrared", "gruneisen_parameter": null, "slope_cm-1_per_GPa": null, "kinetic_energy_and_motion": "Sr 77%"}, {"frequency_cm-1": 168, "symmetry": "Bg", "allowed_in": "Raman", "gruneisen_parameter": null, "slope_cm-1_per_GPa": null, "kinetic_energy_and_motion": "O 76%, Sr 24%; turns NbO₆ groups"}, {"frequency_cm-1": 173, "symmetry": "Au", "allowed_in": "infrared", "gruneisen_parameter": null, "slope_cm-1_per_GPa": null, "kinetic_energy_and_motion": "O 53%, Sr 27%, Nb 20%"}, {"frequency_cm-1": 177, "symmetry": "Bu", "allowed_in": "infrared", "gruneisen_parameter": null, "slope_cm-1_per_GPa": null, "kinetic_energy_and_motion": "Sr 59%, O 35%"}, {"frequency_cm-1": 185, "symmetry": "Au", "allowed_in": "infrared", "gruneisen_parameter": null, "slope_cm-1_per_GPa": null, "kinetic_energy_and_motion": "O 52%, Sr 42%"}, {"frequency_cm-1": 187, "symmetry": "Bu", "allowed_in": "infrared", "gruneisen_parameter": null, "slope_cm-1_per_GPa": null, "kinetic_energy_and_motion": "Sr 64%, O 30%"}, {"frequency_cm-1": 188, "symmetry": "Ag", "allowed_in": "Raman", "gruneisen_parameter": null, "slope_cm-1_per_GPa": null, "kinetic_energy_and_motion": "O 59%, Sr 41%; turns NbO₆ groups"}, {"frequency_cm-1": 197, "symmetry": "Bg", "allowed_in": "Raman", "gruneisen_parameter": null, "slope_cm-1_per_GPa": null, "kinetic_energy_and_motion": "O 90%; turns NbO₆ groups"}, {"frequency_cm-1": 201, "symmetry": "Au", "allowed_in": "infrared", "gruneisen_parameter": null, "slope_cm-1_per_GPa": null, "kinetic_energy_and_motion": "Sr 50%, O 38%"}, {"frequency_cm-1": 205, "symmetry": "Bu", "allowed_in": "infrared", "gruneisen_parameter": null, "slope_cm-1_per_GPa": null, "kinetic_energy_and_motion": "Sr 53%, O 28%, Nb 19%"}, {"frequency_cm-1": 205, "symmetry": "Ag", "allowed_in": "Raman", "gruneisen_parameter": null, "slope_cm-1_per_GPa": null, "kinetic_energy_and_motion": "O 84%, Sr 16%; turns NbO₆ groups"}, {"frequency_cm-1": 216, "symmetry": "Au", "allowed_in": "infrared", "gruneisen_parameter": null, "slope_cm-1_per_GPa": null, "kinetic_energy_and_motion": "Sr 52%, O 27%, Nb 22%"}, {"frequency_cm-1": 231, "symmetry": "Bu", "allowed_in": "infrared", "gruneisen_parameter": null, "slope_cm-1_per_GPa": null, "kinetic_energy_and_motion": "O 60%, Nb 27%; bends NbO₆ groups"}, {"frequency_cm-1": 242, "symmetry": "Bg", "allowed_in": "Raman", "gruneisen_parameter": null, "slope_cm-1_per_GPa": null, "kinetic_energy_and_motion": "O 92%; turns NbO₆ groups"}, {"frequency_cm-1": 256, "symmetry": "Ag", "allowed_in": "Raman", "gruneisen_parameter": null, "slope_cm-1_per_GPa": null, "kinetic_energy_and_motion": "O 95%; turns NbO₆ groups"}, {"frequency_cm-1": 258, "symmetry": "Au", "allowed_in": "infrared", "gruneisen_parameter": null, "slope_cm-1_per_GPa": null, "kinetic_energy_and_motion": "O 74%, Nb 19%; bends NbO₆ groups"}, {"frequency_cm-1": 263, "symmetry": "Bu", "allowed_in": "infrared", "gruneisen_parameter": null, "slope_cm-1_per_GPa": null, "kinetic_energy_and_motion": "O 83%; bends NbO₆ groups"}, {"frequency_cm-1": 286, "symmetry": "Bu", "allowed_in": "infrared", "gruneisen_parameter": null, "slope_cm-1_per_GPa": null, "kinetic_energy_and_motion": "O 77%; bends NbO₆ groups"}, {"frequency_cm-1": 312, "symmetry": "Au", "allowed_in": "infrared", "gruneisen_parameter": null, "slope_cm-1_per_GPa": null, "kinetic_energy_and_motion": "O 90%; bends NbO₆ groups"}, {"frequency_cm-1": 317, "symmetry": "Au", "allowed_in": "infrared", "gruneisen_parameter": null, "slope_cm-1_per_GPa": null, "kinetic_energy_and_motion": "O 90%; bends NbO₆ groups"}, {"frequency_cm-1": 325, "symmetry": "Ag", "allowed_in": "Raman", "gruneisen_parameter": null, "slope_cm-1_per_GPa": null, "kinetic_energy_and_motion": "O 99%; bends NbO₆ groups"}, {"frequency_cm-1": 344, "symmetry": "Bg", "allowed_in": "Raman", "gruneisen_parameter": null, "slope_cm-1_per_GPa": null, "kinetic_energy_and_motion": "O 98%; bends NbO₆ groups"}, {"frequency_cm-1": 348, "symmetry": "Bu", "allowed_in": "infrared", "gruneisen_parameter": null, "slope_cm-1_per_GPa": null, "kinetic_energy_and_motion": "O 95%; bends NbO₆ groups"}, {"frequency_cm-1": 387, "symmetry": "Ag", "allowed_in": "Raman", "gruneisen_parameter": null, "slope_cm-1_per_GPa": null, "kinetic_energy_and_motion": "O 100%; bends NbO₆ groups"}, {"frequency_cm-1": 399, "symmetry": "Bg", "allowed_in": "Raman", "gruneisen_parameter": null, "slope_cm-1_per_GPa": null, "kinetic_energy_and_motion": "O 99%; bends NbO₆ groups"}, {"frequency_cm-1": 406, "symmetry": "Ag", "allowed_in": "Raman", "gruneisen_parameter": null, "slope_cm-1_per_GPa": null, "kinetic_energy_and_motion": "O 100%; bends NbO₆ groups"}, {"frequency_cm-1": 430, "symmetry": "Bg", "allowed_in": "Raman", "gruneisen_parameter": null, "slope_cm-1_per_GPa": null, "kinetic_energy_and_motion": "O 100%; bends NbO₆ groups"}, {"frequency_cm-1": 449, "symmetry": "Au", "allowed_in": "infrared", "gruneisen_parameter": null, "slope_cm-1_per_GPa": null, "kinetic_energy_and_motion": "O 98%; stretches Nb–O antisymmetrically"}, {"frequency_cm-1": 451, "symmetry": "Bu", "allowed_in": "infrared", "gruneisen_parameter": null, "slope_cm-1_per_GPa": null, "kinetic_energy_and_motion": "O 98%; stretches Nb–O antisymmetrically"}, {"frequency_cm-1": 458, "symmetry": "Au", "allowed_in": "infrared", "gruneisen_parameter": null, "slope_cm-1_per_GPa": null, "kinetic_energy_and_motion": "O 97%; stretches Nb–O antisymmetrically"}, {"frequency_cm-1": 467, "symmetry": "Bu", "allowed_in": "infrared", "gruneisen_parameter": null, "slope_cm-1_per_GPa": null, "kinetic_energy_and_motion": "O 97%; stretches Nb–O antisymmetrically"}, {"frequency_cm-1": 481, "symmetry": "Ag", "allowed_in": "Raman", "gruneisen_parameter": null, "slope_cm-1_per_GPa": null, "kinetic_energy_and_motion": "O 100%; stretches Nb–O antisymmetrically"}, {"frequency_cm-1": 485, "symmetry": "Au", "allowed_in": "infrared", "gruneisen_parameter": null, "slope_cm-1_per_GPa": null, "kinetic_energy_and_motion": "O 97%; stretches Nb–O antisymmetrically"}, {"frequency_cm-1": 487, "symmetry": "Bu", "allowed_in": "infrared", "gruneisen_parameter": null, "slope_cm-1_per_GPa": null, "kinetic_energy_and_motion": "O 97%; stretches Nb–O antisymmetrically"}, {"frequency_cm-1": 495, "symmetry": "Bg", "allowed_in": "Raman", "gruneisen_parameter": null, "slope_cm-1_per_GPa": null, "kinetic_energy_and_motion": "O 100%; stretches Nb–O antisymmetrically"}, {"frequency_cm-1": 511, "symmetry": "Ag", "allowed_in": "Raman", "gruneisen_parameter": null, "slope_cm-1_per_GPa": null, "kinetic_energy_and_motion": "O 100%; stretches Nb–O antisymmetrically"}, {"frequency_cm-1": 540, "symmetry": "Bg", "allowed_in": "Raman", "gruneisen_parameter": null, "slope_cm-1_per_GPa": null, "kinetic_energy_and_motion": "O 100%; stretches Nb–O antisymmetrically"}, {"frequency_cm-1": 682, "symmetry": "Bg", "allowed_in": "Raman", "gruneisen_parameter": null, "slope_cm-1_per_GPa": null, "kinetic_energy_and_motion": "O 100%; stretches Nb–O symmetrically"}, {"frequency_cm-1": 715, "symmetry": "Ag", "allowed_in": "Raman", "gruneisen_parameter": null, "slope_cm-1_per_GPa": null, "kinetic_energy_and_motion": "O 100%; stretches Nb–O symmetrically"}], "bulk_modulus_GPa": 105, "percent_change_of_axes_for_1_percent_of_volume": {"a": 0.28, "b": 0.29, "c": 0.41}}, "structure": {"cell": {"a": 5.885, "b": 6.162, "c": 10.211, "beta": 124.61}, "sites": [["Sr", "2a", 0, 0, 0], ["Sr", "4e", 0.2222, 0.0544, 0.7414], ["Nb", "2d", 0.5, 0, 0.5], ["O", "4e", 0.1797, 0.1767, 0.4521], ["O", "4e", 0.258, 0.7353, 0.4289], ["O", "4e", 0.3923, 0.054, 0.2791]], "relaxed_in": "r²SCAN", "starting_structure": "a calculated one from the Alexandria database"}, "ground_state": {"method": "r²SCAN", "program": "dft", "energy_above_hull_meV_per_atom": 93, "magnetic_order": "ferromagnetic", "kind_of_order_is_decided_in_this_method": false}, "notes_on_the_results": {"notes": ["In frozen waves, with the same functional and other k-points, the mode nearest to the one at 229i cm⁻¹ lies at 209i, so that frequency is doubtful.", "In frozen waves, with the same functional and other k-points, the mode nearest to the one at 166i cm⁻¹ lies at 147i, so that frequency is doubtful.", "In frozen waves, with the same functional and other k-points, the mode nearest to the one at 162i cm⁻¹ lies at 147i, so that frequency is doubtful.", "If it's really a metal, free electrons largely hide the infrared lines.", "Unless it comes from the unevenness of this run's forces, an imaginary frequency means that in r²SCAN the crystal would distort along that vibration. Moving the atoms along the vibration at 229i cm⁻¹ would lower the space group to P2_1.", "No shift counts as a value, since the structure comes out unstable.", "In at least one of the cells the forces are far from proportional to the displacements, so these figures are rough.", "Its harmonic spectrum, by frozen waves, has a mode of 209i cm⁻¹ at Γ, so the crystal may distort at 0 K, and all of this is for the undistorted structure. r²SCAN can invent an imaginary mode in a magnetic metal: in our test it gave a stable ferromagnet (hcp Co) a large one, in two programs.", "The remaining notes are on the crystal's structure and ground state.", "The magnetic order is undecided, since the lowest states are too close to rank with confidence.", "The crystal's carriers and moments are those of holes in its anions' p bands. A functional without exact exchange spreads such holes too far, and so can a hybrid on the same symmetric structure. A real crystal would probably trap them, on single anions or in bonds between two, and not be a magnetic metal."]}, "run_times": {"this_property": ["r²SCAN relaxation in a fixed cell, 7 runs (20 atoms, 294 k-points, spin-polarised): from 42 s (1 step) to 80 s (4 steps) on 16 vCPUs (AMD EPYC), summing to 7.5 min.", "r²SCAN finite-difference Γ-point phonons with their ground state, 3 runs (20 atoms, 294 k-points, spin-polarised): 3.5 to 5.0 h each on 16 vCPUs (Intel Xeon), summing to 14 h.", "Together these used 218 vCPU-hours."]}}